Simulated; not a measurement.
{"formula": "EuPdGe", "space_group": "P2_1/c", "property": "orbital make-up of the electronic states", "method": {"name": "r²SCAN, with Löwdin's projections of the states", "program": "our DFT code", "known_error": "In our tests on 61 crystals, our DFT code and VASP agreed within 0.05 eV on a centre and 1 point on a share nine times in ten, but another choice of orbitals often changes a share by 10 to 60% of itself, and typically moves a centre by 0.1 eV, or by 0.3 for an early metal's d and 0.7 for a metal's p."}, "notes": ["Our DFT code projects the states on free atoms' orbitals, made orthogonal by Löwdin's method, and our own script averages over energy, so counts and shares are approximate.", "A shell's centre is the mean energy of the middle 80% of its filled states, over all its element's atoms, and its marks are the means around their 10% and 90% points. Its count includes its share of the bonds, so a formally empty shell has one too.", "Energies are from the Fermi level, and states are counted down to −12 eV, or −17 for Eu 5d, Ge 4s and Ge 4p. A shell may have gaps between its marks, so its centre is a mean and needn't be a level. Weight in a distant band can pull a mark far out, and the centre too.", "Densities of states are of both spins, and are converged to about 5%, except beside narrow peaks and in dips. Those at the Fermi level are averaged over about 0.1 eV, so beside a steep edge they take in its tail.", "The rest of the states lies in shells that aren't named, such as most elements' outer s, or in no orbital, as between the atoms. Most metals' empty p shells aren't projected on, so their neighbours' counts and shares take in part of that weight.", "The d shell of Eu is wide enough to take in part of the neighbours' states, so its weight in the filled states and at the Fermi level can be too high.", "These states are calculated without spin–orbit coupling, which would split Eu 4f.", "The remaining notes are on the crystal's structure and ground state.", "A real form can lie above another if it is made at high pressure or temperature. DFT can also misrank two forms, as r²SCAN puts rutile above anatase, and hcp Co above bcc.", "r²SCAN puts Eu's filled 4f levels too high, which narrows the gap of a compound of divalent Eu or closes it, and its volume can be 5% too small.", "r²SCAN can choose the wrong magnetic order in a metal."], "caution": "The crystal's structure or ground state is in some doubt; see the notes after the results.", "values": {"filled_shells": {"Eu 5d": {"electrons_per_atom": 1.5, "centre_eV": -3.07, "lower_mark_eV": -8.6, "upper_mark_eV": -0.5}, "Eu 4f": {"electrons_per_atom": 6.8, "centre_eV": -0.38, "lower_mark_eV": -0.5, "upper_mark_eV": -0.3}, "Pd 4d": {"electrons_per_atom": 9.2, "centre_eV": -3.53, "lower_mark_eV": -4.7, "upper_mark_eV": -2.3}, "Ge 4s": {"electrons_per_atom": 1.3, "centre_eV": -8.85, "lower_mark_eV": -9.8, "upper_mark_eV": -4.3}, "Ge 4p": {"electrons_per_atom": 2.8, "centre_eV": -2.78, "lower_mark_eV": -4.9, "upper_mark_eV": -0.7}}, "states_at_the_fermi_level_per_eV_per_atom": 0.5, "mean_states_per_eV_per_atom_in_ranges_from_the_fermi_level": {"−1.5 to 0 eV": 1.94, "−0.3 to 0 eV": 1.72, "0 to 0.3 eV": 0.5, "0 to 1.5 eV": 0.58}, "shares_at_the_fermi_level_percent": {"Eu 4f": 38, "Ge 4p": 23, "Eu 5d": 19, "Pd 4d": 12, "Ge 4s": 2, "the rest": 6}, "states_at_the_fermi_level_per_eV_per_atom_of_its_element": {"Eu 5d": 0.29, "Eu 4f": 0.57, "Pd 4d": 0.18, "Ge 4s": 0.028, "Ge 4p": 0.35}}, "structure": {"cell": {"a": 6.149, "b": 6.016, "c": 7.985, "beta": 116.93}, "sites": [["Eu", "4e", 0.2021, 0.1373, 0.379], ["Pd", "4e", 0.393, 0.6014, 0.3137], ["Ge", "4e", 0.2315, 0.6393, 0.5491]], "relaxed_in": "r²SCAN", "starting_structure": "a measured one from the Crystallography Open Database"}, "ground_state": {"method": "r²SCAN", "program": "our DFT code", "energy_above_hull_meV_per_atom": 26, "magnetic_order": "antiferromagnetic", "kind_of_order_is_decided_in_this_method": false}, "notes_on_the_results": {"notes": ["Within 1.5 eV of the Fermi level the density of states, per eV and atom and averaged over about 0.1 eV, is highest (8.60) at −0.40 eV. It stays above half of that from −0.53 to −0.23 eV. Within 1.5 eV of the Fermi level it is lowest (0.35) at −1.15 eV.", "The remaining notes are on the crystal's structure and ground state.", "The crystal lies 26 meV per atom above another structure of this formula, one built by analogy with a form of EuAuGe, in space group Imm2.", "The magnetic order is undecided, since the lowest states are too close to rank with confidence."]}, "run_times": {"this_property": ["Our DFT code, r²SCAN single point with density of states (24 atoms, 120 k-points, 594-point k-mesh for the density of states, spin-polarised): 3.7 min on 16 vCPUs (AMD EPYC)."]}}